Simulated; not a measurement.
{"formula": "SrCmI4", "space_group": "C2/c", "property": "electric field gradients and quadrupole couplings", "method": {"name": "r²SCAN+rVV10", "program": "dft", "known_error": "In our tests on 74 crystals, none a known magnet or with a U, 83 quadrupole couplings lay typically 10% from the measured ones, but small ones can be far off, and in four salts with nearly degenerate d orbitals Fe's Mössbauer splittings were mostly 1.6 to 3 times too large."}, "notes": ["The gradients are for atoms at rest. Vzz is the tensor's principal value of largest size. A coupling is the size of eQVzz/h, for the isotope's tabulated quadrupole moment Q (Stone, IAEA, INDC(NDS)-0833, 2021). A site's number counts its element's sites in the structure's order.", "Spin–orbit coupling is left out, which can move the gradients at and beside Cm and I. In our tests it moved some heavy elements' by next to nothing, and Bi's in Bi₂Se₃ by over half.", "The gradients are those of the magnetic state, whose order, uneven filling of the orbitals or slight distortion can give a site a gradient or an asymmetry that the structure's symmetry forbids. Where it makes a site's atoms differ, the largest is given. An NQR line leaves out the hyperfine field of that order, which would split it.", "The remaining notes are on the crystal's structure and ground state.", "Nearly all the compounds of Cm from which the hull is built are copies of like elements' compounds, so a missing competing phase is likelier than usual.", "The ground state's band edges weren't searched for again with spin–orbit coupling, so its gap with that may be too wide. The ground state's two gaps alone don't show whether spin–orbit coupling has inverted the bands.", "With spin–orbit coupling a gap in r²SCAN+rVV10 is usually too narrow, unless the bands are inverted, so it needn't be nearer the real one than the gap without.", "r²SCAN+rVV10 can choose the wrong magnetic order, or give one to a crystal that really has none."], "caution": "The crystal's structure or ground state is in some doubt; see the notes after the results.", "structure": {"cell": {"a": 10.074, "b": 14.806, "c": 7.148, "beta": 123.13}, "sites": [["Sr", "4e", 0, 0.1364, 0.25], ["Cm", "4e", 0, 0.4991, 0.25], ["I", "8f", 0.122, 0.3232, 0.5934], ["I", "8f", 0.1987, 0.0629, 0.7713]], "relaxed_in": "r²SCAN+rVV10", "starting_structure": "a guess, made by putting other elements into another crystal's structure, with its cell estimated from like compounds, by learned potentials and a fit to DFT's volumes"}, "values": {"sites": {"Sr": {"Vzz_1e21_V_per_m2": -2.25, "asymmetry": 0.63, "isotope": "87Sr", "quadrupole_coupling_size_MHz": 16.6, "highest_NQR_line_MHz": 2.68}, "Cm": {"Vzz_1e21_V_per_m2": null}, "I1": {"Vzz_1e21_V_per_m2": 8.81, "asymmetry": 0.23, "Vzz_axis": "at 49° to its shortest bond (to Cm)", "isotope": "127I", "quadrupole_coupling_size_MHz": 147, "highest_NQR_line_MHz": 43.6}, "I2": {"Vzz_1e21_V_per_m2": -12.6, "asymmetry": 0.73, "Vzz_axis": "at 89° to its shortest bond (to Cm)", "isotope": "127I", "quadrupole_coupling_size_MHz": 210, "highest_NQR_line_MHz": 58.1}}}, "ground_state": {"method": "r²SCAN+rVV10", "program": "dft", "energy_above_hull_meV_per_atom": 37, "magnetic_order": "antiferromagnetic"}, "notes_on_the_results": {"notes": ["In 10²¹ V/m², Vzz comes out as −25.5 (asymmetry 0.36) at Cm. That isn't given as a value, since the f shell may be partly filled, and this calculation can't be relied on for which of its orbitals are filled.", "By Löwdin's projections, I1's p orbital along the axis of Vzz holds 1.71 electrons, and the two across it 1.79 each on average; I2's p orbital along the axis of Vzz holds 1.82 electrons, and the two across it 1.72 each on average. These counts move charge from anions to cations, so they compare only between sites with like neighbours, and to about 0.03 electron. In our tests an imbalance of under 0.2 electron followed the gradient poorly.", "The remaining notes are on the crystal's structure and ground state.", "At its size, the gap in r²SCAN+rVV10 is typically 20 to 40% too narrow, by our tests, and can be under half the real one."]}, "run_times": {"this_property": ["r²SCAN+rVV10 single point with electric field gradients (24 atoms, 60 k-points, spin-polarised): 3.3 min on 16 vCPUs (Intel Xeon).", "r²SCAN+rVV10 single point (24 atoms, 60 k-points, spin-polarised): 1.8 min on 16 vCPUs (AMD EPYC).", "Together these used 82 vCPU-minutes."]}}